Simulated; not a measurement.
{"formula": "BaIrGa", "space_group": "P6_3/mmc", "property": "plasma frequency and Fermi velocity", "method": {"name": "r²SCAN", "program": "The DFT code and BoltzTraP2 26.3.1", "known_error": "In our tests on 28 metals, its plasma frequencies missed the measured ones by 13% in the median and were mostly too high, most of all in the magnets Fe and FeSn, at 1.7 and 2.6 times the measured."}, "notes": ["BoltzTraP2 interpolated the bands from 1760 irreducible k-points. The sums over the Fermi surface are at 300 K, without spin–orbit coupling. The plasma frequency is Drude's, unscreened. All electrons are taken to have one mean free path λ, which isn't calculated. Correlations that make electrons heavier are left out."], "caution": "The crystal's structure or ground state is in some doubt; see the notes after the results.", "structure": {"cell": {"a": 4.279, "c": 9.798}, "sites": [["Ba", "2a", 0, 0, 0], ["Ir", "2c", "1/3", "2/3", 0.25], ["Ga", "2d", "1/3", "2/3", 0.75]], "relaxed_in": "r²SCAN", "starting_structure": "a calculated one from the Alexandria database"}, "values": {"plasma_frequency_eV": 3.63, "rms_fermi_velocity_1e5_m_per_s": 5.88, "resistivity_times_mean_free_path_1e-16_ohm_m2": 22.9, "lowest_plasma_frequency_eV": 2.94, "highest_plasma_frequency_eV": 3.94, "resistivity_times_mean_free_path_along_best_axis_1e-16_ohm_m2": 20.7, "resistivity_times_mean_free_path_along_worst_axis_1e-16_ohm_m2": 29.1}, "ground_state": {"method": "r²SCAN", "program": "dft", "energy_above_hull_meV_per_atom": 61, "magnetic_order": "none"}, "notes_on_the_results": {"notes": ["The plasma frequency is 3.94 eV in the ab plane and 2.94 along c, with a root mean square of 3.63. On their own k-mesh, these sums have 0.38 states per eV and atom at the Fermi level.", "The resistivity times λ is 20.7 × 10⁻¹⁶ Ω m² in the ab plane and 29.1 along c, with a harmonic mean of 22.9.", "The remaining notes are on the crystal's structure and ground state.", "Another structure of this formula, one from Alexandria in space group P4/nmm, lies 52 meV per atom below the crystal."]}, "run_times": {"this_property": ["r²SCAN single point with band energies, 2 runs (6 atoms, 324 k-points): 16 s (bands at 48 k-points) and 24 s (bands at 108 k-points) on 4 vCPUs (Intel Xeon).", "r²SCAN single point with band energies, 7 runs (6 atoms, 324 k-points): from 9 s (bands at 320 k-points) to 42 s (bands at 1,760 k-points) on 16 vCPUs (Intel Xeon), summing to 1.9 min.", "BoltzTraP2, band interpolation and Boltzmann transport, 5 runs (6 atoms, 4 bands): from 6 s (48 irreducible k-points) to 37 s (1,760 irreducible k-points) on 4 vCPUs (AMD EPYC), summing to 68 s.", "Together these used 38 vCPU-minutes."]}}